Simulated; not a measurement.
{"formula": "PbZnBP2O9", "space_group": "P-1", "property": "band gap", "method": {"name": "HSE06, without phonons or spin–orbit coupling, but for the values that name the coupling", "program": "dft", "known_error": "We have no test on such magnets, and in our tests on 44 magnetic insulators of 3d metals HSE06 missed the measured gap by 0.7 eV on average."}, "notes": ["The least direct gap is taken within one spin.", "HSE06's band edges were sought on its k-mesh, at points where the ground state's bands lie at or near their edges, and where its own levels pointed to a narrower gap. So a place that symmetry doesn't fix is usually taken from those bands, and is only rough.", "That is with the moments along c, and is only an estimate, since a magnet's band edges may be other states in the two methods.", "Coordinates of k are in the reciprocal axes of the conventional cell.", "The remaining notes are on the crystal's structure and ground state.", "r²SCAN can choose the wrong magnetic order, or give one to a crystal that really has none."], "caution": "The crystal's structure or ground state is in some doubt; see the notes after the results.", "values": {"band_gap_eV": 2.62, "gap_type": "indirect, but nearly direct", "valence_top_at": "near k = (−0.08, 0.13, 0.39)", "conduction_bottom_at": "zone-boundary point k = (0, 0, 0.5)", "least_direct_gap_eV": 2.63, "least_direct_gap_at": "near k = (−0.05, 0.1, 0.4)", "band_gap_with_spin_orbit_eV": 2.62, "sizes_of_the_largest_moments_within_atomic_spheres_μB": {"O": 0.6}}, "structure": {"cell": {"a": 5.245, "b": 8, "c": 8.216, "alpha": 89.66, "beta": 78.99, "gamma": 88.76}, "sites": [["Pb", "2i", 0.2451, 0.3101, 0.0861], ["Zn", "2i", 0.2204, 0.8149, 0.1962], ["B", "2i", 0.3741, 0.7403, 0.5448], ["P", "2i", 0.2717, 0.9385, 0.8156], ["P", "2i", 0.293, 0.4325, 0.7031], ["O", "2i", 0.0143, 0.0323, 0.1932], ["O", "2i", 0.0423, 0.3699, 0.8092], ["O", "2i", 0.1988, 0.8074, 0.4421], ["O", "2i", 0.2202, 0.6111, 0.6451], ["O", "2i", 0.2913, 0.7938, 0.9388], ["O", "2i", 0.3765, 0.3266, 0.5447], ["O", "2i", 0.4017, 0.0964, 0.8574], ["O", "2i", 0.4361, 0.8768, 0.6453], ["O", "2i", 0.4954, 0.5618, 0.1926]], "relaxed_in": "r²SCAN", "starting_structure": "a calculated one from the Materials Project"}, "ground_state": {"method": "r²SCAN", "program": "dft", "energy_above_hull_meV_per_atom": 90, "band_gap_eV": 1.14, "band_gap_with_spin_orbit_eV": 1.14, "magnetic_order": "ferromagnetic", "kind_of_order_is_decided_in_this_method": false}, "notes_on_the_results": {"notes": ["At their nearest, the two edges' k-points lie 0.16 Å⁻¹ apart.", "Both edges belong to the minority spin.", "Spin–orbit coupling doesn't change the gap in r²SCAN on this structure, and so is taken not to change HSE06's.", "The remaining notes are on the crystal's structure and ground state.", "The magnetic order is undecided, since the lowest states are too close to rank with confidence.", "The gap depends on the order: in r²SCAN and on the same k-points, another state, with opposed spins and no net moment, has a gap that is 0.07 eV wider."]}, "run_times": {"this_property": ["HSE06 single point with band energies (28 atoms, 30 k-points, bands at 8 k-points, spin-polarised): 1.9 min on 16 vCPUs (AMD EPYC)."]}}